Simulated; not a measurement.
{"formula": "Nb2RhZn", "space_group": "P4/mmm", "property": "relaxed structure and formation energy", "method": {"name": "r²SCAN", "program": "dft", "known_error": "On alloys and other crystals with few anions or none in our tests, it missed measured formation enthalpies by 0.05 eV per atom and volumes by 1.5% on average. Its competing phases and elements may have used any of our builds. Put on one zero, their energies agreed within 0.13 meV per atom in nine of ten, but about one magnetic run in fifty ended in another state."}, "notes": ["A learned potential took the relaxation's first steps, and DFT finished it. No distortion of lower symmetry was looked for, except any that an order of spins or orbitals brings, so the crystal may be unstable against one.", "The hull is built from a list of measured and predicted phases of these elements, in the same method. Most of those were relaxed by a learned potential and then loosely by DFT, which in a few left the potential's cell as it was.", "In our tests the cohesive energies of 22 transition metals missed by 0.4 eV per atom on average, and a compound carries its elements' errors in proportion.", "The states at the Fermi level are averaged over about 0.1 eV.", "The formation energy is relative to bcc Nb, fcc Rh and hcp Zn.", "Our list of phases has no other structure of this formula, so none was compared."], "structure": {"cell": {"a": 3.93, "c": 4.05}, "sites": [["Nb", "2e", 0, 0.5, 0.5], ["Rh", "1a", 0, 0, 0], ["Zn", "1c", 0.5, 0.5, 0]], "relaxed_in": "r²SCAN", "before_relaxation": {"source": "a calculated one from the Alexandria database", "space_group": "P4/mmm", "cell": {"a": 3.967, "c": 4.077}, "sites": [["Nb", "2e", 0, 0.5, 0.5], ["Rh", "1a", 0, 0, 0], ["Zn", "1c", 0.5, 0.5, 0]]}}, "values": {"formation_energy_eV_per_atom": -0.277, "energy_above_hull_meV_per_atom": 92, "cohesive_energy_eV_per_atom": 5.22, "band_gap_eV": 0.0, "states_at_fermi_level_per_eV_per_atom": 0.7, "unenhanced_sommerfeld_coefficient_mJ_per_K2_per_mol_of_atoms": 1.66, "density_g_per_cm3": 9.4, "volume_Å3_per_atom": 15.64, "magnetic_order": "none", "dimensions_of_bonding": 3, "is_polar": false, "nearest_neighbours_Å": {"Nb–Nb": 2.78, "Rh–Zn": 2.78}, "neighbours": {"Nb": "4 Nb at 2.78 Å, 4 Rh at 2.82 Å and 4 Zn at 2.82 Å [cuboctahedron]", "Rh": "4 Zn at 2.78 Å and 8 Nb at 2.82 Å [cuboctahedron]", "Zn": "4 Rh at 2.78 Å and 8 Nb at 2.82 Å [cuboctahedron]"}, "shortest_distances_of_other_pairs_Å": {"Rh–Rh": 3.93, "Zn–Zn": 3.93}, "lowest_mixture_of_other_formulas": [{"formula": "Nb3Rh", "space_group": "Pm-3n", "share_of_atoms": 0.455, "formation_energy_eV_per_atom": -0.315, "structure_is_from": "the Materials Project"}, {"formula": "NbZn2", "space_group": "P6_3/mmc", "share_of_atoms": 0.273, "formation_energy_eV_per_atom": -0.232, "structure_is_from": "the Materials Project"}, {"formula": "NbRh2Zn", "space_group": "I4/mmm", "share_of_atoms": 0.273, "formation_energy_eV_per_atom": -0.595, "structure_is_from": "OQMD"}], "energy_above_that_mixture_meV_per_atom": 92}, "notes_on_the_results": {"notes": ["No lower state came from starting with parallel or opposed spins."]}, "run_times": {"relaxation_and_ground_state": ["The learned potential PET-MAD, first guess at the structure, which DFT may not use (4 atoms): 15 s on 4 vCPUs (AMD EPYC).", "r²SCAN single point, 11 runs: from 6 s (4 atoms, 490 k-points, light settings) to 23 s (8 atoms, 250 k-points, spin-polarised, light settings) on 4 vCPUs (Intel Xeon), summing to 2.3 min.", "r²SCAN relaxation (4 atoms, 588 k-points, 6 steps): 16 s on 4 vCPUs (Intel Xeon).", "r²SCAN relaxation (4 atoms, 3,168 k-points, 5 steps): 10 s on 16 vCPUs (Intel Xeon).", "r²SCAN single point with band energies (4 atoms, 686 k-points, bands at 307 k-points): 19 s on 4 vCPUs (Intel Xeon).", "Together these used 15 vCPU-minutes."]}}